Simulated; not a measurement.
{"material": "amorphous Si₀.₉Zr₀.₁O₂ on monolayer WS₂", "family": "amorphous insulators on monolayer channels", "design": {"channel": "WS2", "host": "Si", "guest": "Zr", "share": 0.1, "nitrogen": 0}, "what": "one periodic stack of amorphous Si₀.₉Zr₀.₁O₂ and monolayer WS₂, with two interfaces", "formula": "W12Zr4H8O86S24Si37", "method": "A stack is periodic, with one perfect trigonal prismatic sheet of 12 formula units between the two faces of a film of the insulator. The film was melted and quenched alone by the learned potential PET-MAD, with every mass set to 25 u, and four hydrogens on each face, which extra anions balance (two H₂O in an oxide). Restraints kept it within 21 Å, the anions apart, and each hydrogen on an anion near its face. That potential, with D3's dispersion, laid the sheet on the film and set the stack's height. Then r²SCAN+rVV10 relaxed its atoms for up to about eight steps at Γ, and r²SCAN at one other k-point lined up the sheet and the film's middle by the potentials at their atoms. The insulator's edges are medians over 6 cells of the glass alone, which PET-MAD quenched and r²SCAN relaxed. They are from PBE0 with 1/ε∞ of exact exchange, in one snapshot of PET-MAD's zero-point and 300 K vibrations. The sheet is cut from the 2H crystal, as r²SCAN+rVV10 relaxes that. Its edges are the free sheet's in HSE06, each moved as spin–orbit coupling moves r²SCAN's. The code is our DFT code, but for the crystal, the spin–orbit shifts and the glass's ε∞, which are VASP's.", "check_against_measurements": {"summary": "This method failed its check, against 20 barriers for holes by photoemission on MoS₂ and WS₂ of one or more layers. A change of insulator was 1.31 eV off (root mean square), where 0.5 was allowed and predicting no change gives 1.28. The values were 1.0 eV off, and the worst, one each of TiO₂ and ZnO, 2.5 eV. Three changes of channel on silica were 0.95 eV off, against 0.57. Six conduction edges by internal photoemission were from 0.4 eV too low to 1.4 eV too high. These figures are from before hydrogen was tethered to the anions in the melt. The channel's gap, which the barrier for electrons subtracts, is unchecked, as are the density, the permittivity and the bonds.", "properties": {}}, "caveats": ["The barriers rest on the dipoles of the film's faces, which the potential and the assumed amount of hydrogen set, and the standard errors leave that out. The potential feels no long-range field, and nothing keeps a film unpolarised. So a stack's barriers are for the film's middle, between faces whose own can differ by 2 eV. An insulator that is grown on a sheet may meet it quite differently, and its screening of the sheet's gap isn't included.", "A stack has a gap if r²SCAN gives it over 0.3 eV at its one k-point. The others are averaged in, and the mean is unsound if they are the majority.", "By our own rule, a cell is partly crystallised if its cations' strongest Bragg peak is over half a perfect crystal's. Glassy ones have 0.15 to 0.4 of it, and some lie between.", "The hybrid's gaps of these glasses can miss those of real films by about 2 eV either way. Silica's is 9.9 eV against a measured 8.9 (Afanas'ev and Stesmans, 2000).", "The quick quench leaves defects in some films, such as molecules of water, or silicon with under four anions."], "against_photoemission": "This very pair wasn't compared. In the check's SiO₂ on monolayer WS₂, the barrier for holes is 0.97 eV above one group's measured value. In the check's SiO₂ on multilayer WS₂, the insulator's conduction edge over the channel's valence edge is 0.59 eV above one group's measured value, and the barrier for holes is 0.85 eV above one group's measured value. This design may miss by another amount.", "this_stack": {"electron_barrier_ev": 1.976, "hole_barrier_ev": 5.327, "r2scan_gap_at_one_k_point_ev": 2.466}, "mean_of_all_stacks": {"electron_barrier_ev": 2.799, "hole_barrier_ev": 4.501, "percent_with_a_gap": 100.0}, "partly_crystallised": false, "strongest_bragg_peak_of_the_cations": 0.269, "closest_pair_across_without_hydrogen": {"atoms": "S–O", "angstrom": 3.1}, "hydrogens_on_no_anion": 0, "oxygens_with_two_or_more_hydrogens": 0, "silicons_with_under_four_anions": 0, "quench_ps": 13.8, "structure_from_learned_potential": {"lattice_angstrom": [[10.97, 0.0, 0.0], [-5.485, 9.5, 0.0], [0.0, 0.0, 27.916]], "sites_fractional": [["W", 0.1804, 0.6708, 0.0607], ["S", 0.8476, 0.3382, 0.0053], ["S", 0.8479, 0.3388, 0.1166], ["W", 0.3473, 0.0046, 0.0602], ["S", 0.0135, 0.6707, 0.0049], ["S", 0.0144, 0.6712, 0.1168], ["W", 0.1801, 0.1703, 0.0613], ["S", 0.8465, 0.8373, 0.0051], ["S", 0.8472, 0.8376, 0.1172], ["W", 0.3472, 0.5043, 0.0616], ["S", 0.0143, 0.1711, 0.0053], ["S", 0.0144, 0.1719, 0.1172], ["W", 0.5138, 0.8369, 0.061], ["S", 0.1812, 0.5039, 0.0052], ["S", 0.1806, 0.5056, 0.1171], ["W", 0.5145, 0.3378, 0.061], ["S", 0.18, 0.0046, 0.0048], ["S", 0.1812, 0.0038, 0.1167], ["W", 0.6801, 0.6708, 0.0613], ["S", 0.3465, 0.3369, 0.0061], ["S", 0.3482, 0.3374, 0.1168], ["W", 0.8478, 0.0041, 0.0612], ["S", 0.5131, 0.6698, 0.0054], ["S", 0.5131, 0.6713, 0.1173], ["W", 0.6805, 0.1717, 0.061], ["S", 0.3476, 0.8372, 0.0045], ["S", 0.3478, 0.8388, 0.1154], ["W", 0.8469, 0.505, 0.061], ["S", 0.5145, 0.1718, 0.0048], ["S", 0.5133, 0.1706, 0.1166], ["W", 0.0132, 0.8373, 0.0609], ["S", 0.6801, 0.5045, 0.005], ["S", 0.6804, 0.5042, 0.1172], ["W", 0.0145, 0.3378, 0.0611], ["S", 0.6808, 0.0049, 0.0057], ["S", 0.68, 0.0047, 0.1168], ["Si", 0.3406, 0.2722, 0.6102], ["O", 0.5525, 0.1279, 0.2923], ["O", 0.3476, 0.4047, 0.3049], ["O", 0.1774, 0.7243, 0.5456], ["O", 0.4429, 0.8785, 0.5227], ["O", 0.9879, 0.6125, 0.6146], ["O", 0.5735, 0.4328, 0.7094], ["Si", 0.6944, 0.2678, 0.2785], ["Si", 0.9192, 0.0299, 0.6476], ["O", 0.9157, 0.2395, 0.5651], ["Si", 0.0109, 0.6599, 0.558], ["Si", 0.5364, 0.7873, 0.8623], ["Si", 0.7435, 0.5464, 0.3315], ["O", 0.6397, 0.1396, 0.3891], ["O", 0.913, 0.2427, 0.3873], ["O", 0.9346, 0.3651, 0.6491], ["O", 0.6352, 0.477, 0.8719], ["O", 0.4217, 0.5815, 0.5616], ["O", 0.2886, 0.1917, 0.4768], ["Si", 0.8727, 0.8606, 0.5502], ["Si", 0.2836, 0.7638, 0.4994], ["O", 0.3946, 0.1984, 0.6469], ["O", 0.0219, 0.462, 0.3281], ["O", 0.0763, 0.0741, 0.4162], ["Si", 0.1602, 0.7527, 0.7251], ["O", 0.7773, 0.0329, 0.661], ["O", 0.237, 0.75, 0.7739], ["O", 0.3661, 0.1221, 0.8758], ["Si", 0.9567, 0.5176, 0.662], ["O", 0.6895, 0.9048, 0.337], ["O", 0.2674, 0.7739, 0.2108], ["O", 0.3622, 0.3768, 0.9013], ["Si", 0.4451, 0.9928, 0.5599], ["O", 0.6255, 0.9259, 0.8957], ["O", 0.2747, 0.8393, 0.6841], ["O", 0.6366, 0.1498, 0.6992], ["O", 0.817, 0.2329, 0.2983], ["O", 0.6524, 0.4954, 0.3814], ["O", 0.2563, 0.3605, 0.2145], ["Si", 0.0545, 0.6173, 0.3388], ["Si", 0.6122, 0.4414, 0.8141], ["O", 0.3805, 0.7604, 0.8502], ["O", 0.5556, 0.2757, 0.8021], ["O", 0.1553, 0.9044, 0.3809], ["Si", 0.7778, 0.2148, 0.4198], ["O", 0.8255, 0.3724, 0.4416], ["O", 0.9636, 0.9957, 0.5163], ["Zr", 0.5145, 0.6842, 0.504], ["Si", 0.3981, 0.8253, 0.6575], ["O", 0.4468, 0.2917, 0.5588], ["Si", 0.7819, 0.9482, 0.7959], ["O", 0.3268, 0.655, 0.479], ["O", 0.8093, 0.4789, 0.6908], ["Zr", 0.5941, 0.2887, 0.6716], ["O", 0.7199, 0.6768, 0.3127], ["Si", 0.4213, 0.1316, 0.8191], ["O", 0.3172, 0.0214, 0.5432], ["O", 0.6332, 0.8194, 0.815], ["O", 0.2672, 0.3282, 0.3942], ["Zr", 0.9358, 0.1571, 0.5048], ["O", 0.9399, 0.9182, 0.3409], ["O", 0.5519, 0.5713, 0.459], ["O", 0.3528, 0.4127, 0.6316], ["O", 0.1961, 0.8566, 0.8531], ["O", 0.6669, 0.3834, 0.5088], ["O", 0.7409, 0.7617, 0.4024], ["O", 0.2063, 0.1274, 0.3327], ["O", 0.81, 0.6061, 0.4566], ["O", 0.7193, 0.2972, 0.2208], ["O", 0.5274, 0.8758, 0.6946], ["Si", 0.6722, 0.0235, 0.7031], ["O", 0.9793, 0.9788, 0.6913], ["O", 0.1543, 0.7154, 0.2962], ["O", 0.701, 0.4125, 0.2977], ["O", 0.5842, 0.1456, 0.5557], ["O", 0.8682, 0.0541, 0.8401], ["O", 0.0716, 0.5945, 0.7036], ["O", 0.4394, 0.9343, 0.6131], ["O", 0.1566, 0.4481, 0.5958], ["O", 0.3549, 0.6663, 0.6413], ["Si", 0.0908, 0.0009, 0.3666], ["O", 0.7479, 0.5367, 0.7807], ["O", 0.5091, 0.5748, 0.2368], ["Si", 0.9338, 0.8522, 0.7284], ["Si", 0.77, 0.8204, 0.3467], ["Si", 0.4926, 0.4964, 0.8716], ["O", 0.0736, 0.0091, 0.88], ["Si", 0.3128, 0.8392, 0.8214], ["Si", 0.2026, 0.0095, 0.8545], ["Si", 0.2262, 0.2841, 0.3372], ["O", 0.1143, 0.2846, 0.4736], ["O", 0.4438, 0.9982, 0.8083], ["Si", 0.8146, 0.4744, 0.4798], ["O", 0.2077, 0.1754, 0.574], ["Si", 0.2982, 0.1544, 0.5309], ["O", 0.4814, 0.4749, 0.8123], ["Si", 0.3226, 0.5329, 0.6077], ["O", 0.7454, 0.0254, 0.7536], ["O", 0.9104, 0.6227, 0.3423], ["O", 0.5164, 0.6467, 0.8884], ["O", 0.9465, 0.7629, 0.5512], ["O", 0.3918, 0.8897, 0.3826], ["Si", 0.2853, 0.7255, 0.2649], ["Si", 0.6078, 0.3031, 0.5574], ["O", 0.7967, 0.71, 0.7076], ["Si", 0.3475, 0.4817, 0.2545], ["Si", 0.6853, 0.6064, 0.4247], ["Si", 0.732, 0.549, 0.7232], ["Si", 0.1895, 0.2248, 0.439], ["O", 0.2586, 0.0806, 0.8], ["Si", 0.2367, 0.8281, 0.4022], ["O", 0.885, 0.9222, 0.6043], ["O", 0.6757, 0.372, 0.6076], ["Si", 0.9544, 0.2965, 0.3328], ["O", 0.0587, 0.8171, 0.7358], ["O", 0.0756, 0.2613, 0.319], ["O", 0.8862, 0.8923, 0.7779], ["O", 0.2346, 0.8379, 0.4606], ["O", 0.9341, 0.5282, 0.5213], ["Si", 0.0102, 0.3104, 0.6115], ["Zr", 0.5521, 0.9811, 0.3368], ["O", 0.4327, 0.833, 0.2878], ["O", 0.7109, 0.7878, 0.5322], ["O", 0.2656, 0.569, 0.2589], ["O", 0.776, 0.1205, 0.4655], ["O", 0.1357, 0.6629, 0.3896], ["O", 0.0372, 0.194, 0.6382], ["H", 0.2864, 0.2929, 0.2099], ["H", 0.5812, 0.6214, 0.2611], ["H", 0.7442, 0.2356, 0.2045], ["H", 0.3083, 0.8741, 0.2082], ["H", 0.6068, 0.9271, 0.9294], ["H", 0.3551, 0.2848, 0.8998], ["H", 0.0088, 0.0329, 0.8638], ["H", 0.8068, 0.0467, 0.8664]]}, "structure_after_r2scan": {"lattice_angstrom": [[10.97, 0.0, 0.0], [-5.485, 9.5, 0.0], [0.0, 0.0, 27.916]], "sites_fractional": [["W", 0.2582, 0.7064, 0.0577], ["S", 0.9256, 0.3738, 0.0017], ["S", 0.9258, 0.374, 0.1142], ["W", 0.4254, 0.0407, 0.0574], ["S", 0.0915, 0.7066, 0.0014], ["S", 0.0916, 0.7069, 0.1138], ["W", 0.2586, 0.207, 0.058], ["S", 0.9245, 0.873, 0.0017], ["S", 0.9258, 0.8738, 0.1142], ["W", 0.4251, 0.5407, 0.0585], ["S", 0.0923, 0.2072, 0.0017], ["S", 0.0917, 0.2068, 0.1141], ["W", 0.5924, 0.8737, 0.058], ["S", 0.2592, 0.5401, 0.0016], ["S", 0.2582, 0.5411, 0.1145], ["W", 0.5928, 0.3739, 0.0584], ["S", 0.2582, 0.0407, 0.0014], ["S", 0.2586, 0.0397, 0.1139], ["W", 0.7586, 0.7068, 0.0583], ["S", 0.4269, 0.3746, 0.0026], ["S", 0.4256, 0.3735, 0.1144], ["W", 0.9257, 0.0404, 0.0579], ["S", 0.592, 0.7064, 0.0022], ["S", 0.5921, 0.7076, 0.1146], ["W", 0.7588, 0.2072, 0.0579], ["S", 0.4255, 0.8737, 0.0015], ["S", 0.4253, 0.8739, 0.1136], ["W", 0.9252, 0.5404, 0.0579], ["S", 0.5927, 0.208, 0.0016], ["S", 0.5913, 0.2058, 0.114], ["W", 0.0917, 0.8734, 0.0576], ["S", 0.7583, 0.5403, 0.0019], ["S", 0.7593, 0.5405, 0.1146], ["W", 0.0925, 0.374, 0.058], ["S", 0.7592, 0.0408, 0.0018], ["S", 0.7589, 0.0404, 0.1142], ["Si", 0.3203, 0.2645, 0.611], ["O", 0.5352, 0.1239, 0.2926], ["O", 0.3332, 0.393, 0.305], ["O", 0.1598, 0.7164, 0.5477], ["O", 0.4234, 0.8718, 0.5238], ["O", 0.9661, 0.6033, 0.6158], ["O", 0.5502, 0.4245, 0.7088], ["Si", 0.6794, 0.2634, 0.2796], ["Si", 0.8973, 0.0199, 0.6489], ["O", 0.8952, 0.2288, 0.5649], ["Si", 0.9929, 0.6526, 0.5595], ["Si", 0.5103, 0.7666, 0.8634], ["Si", 0.7276, 0.5416, 0.3335], ["O", 0.6224, 0.137, 0.3898], ["O", 0.8959, 0.2346, 0.3889], ["O", 0.9099, 0.3536, 0.6488], ["O", 0.5967, 0.4498, 0.8715], ["O", 0.4012, 0.5734, 0.5622], ["O", 0.2726, 0.1866, 0.4774], ["Si", 0.8541, 0.8527, 0.5511], ["Si", 0.2645, 0.7556, 0.5009], ["O", 0.3727, 0.1888, 0.6476], ["O", 0.9985, 0.4547, 0.3305], ["O", 0.0562, 0.0714, 0.4182], ["Si", 0.137, 0.7396, 0.7252], ["O", 0.7554, 0.0215, 0.6631], ["O", 0.2152, 0.7351, 0.7731], ["O", 0.3457, 0.108, 0.8729], ["Si", 0.9329, 0.5058, 0.6627], ["O", 0.6662, 0.8971, 0.3406], ["O", 0.2551, 0.7563, 0.2106], ["O", 0.3192, 0.3519, 0.8986], ["Si", 0.4249, 0.9856, 0.5609], ["O", 0.5978, 0.9019, 0.8983], ["O", 0.2504, 0.8284, 0.6841], ["O", 0.6161, 0.1397, 0.7013], ["O", 0.798, 0.2238, 0.3004], ["O", 0.6365, 0.4878, 0.3833], ["O", 0.252, 0.3643, 0.2132], ["Si", 0.0367, 0.6122, 0.3394], ["Si", 0.5815, 0.424, 0.8133], ["O", 0.3575, 0.7452, 0.8495], ["O", 0.5306, 0.2607, 0.7982], ["O", 0.1306, 0.8968, 0.3843], ["Si", 0.76, 0.2079, 0.4207], ["O", 0.8086, 0.3649, 0.4435], ["O", 0.9452, 0.9882, 0.5173], ["Zr", 0.4957, 0.6742, 0.5042], ["Si", 0.3757, 0.8162, 0.6582], ["O", 0.4277, 0.2847, 0.5597], ["Si", 0.7576, 0.9328, 0.798], ["O", 0.3088, 0.6475, 0.4801], ["O", 0.7872, 0.4696, 0.692], ["Zr", 0.5704, 0.2769, 0.6734], ["O", 0.6999, 0.6704, 0.3159], ["Si", 0.3989, 0.116, 0.8164], ["O", 0.2973, 0.0145, 0.5443], ["O", 0.6111, 0.8013, 0.8169], ["O", 0.2521, 0.323, 0.3946], ["Zr", 0.9198, 0.1504, 0.5042], ["O", 0.9165, 0.9123, 0.3444], ["O", 0.5311, 0.5558, 0.4612], ["O", 0.3339, 0.4056, 0.6323], ["O", 0.1748, 0.8429, 0.8517], ["O", 0.6499, 0.3772, 0.5108], ["O", 0.7171, 0.7526, 0.4057], ["O", 0.1843, 0.1178, 0.3345], ["O", 0.7924, 0.5992, 0.4587], ["O", 0.7076, 0.2987, 0.2228], ["O", 0.5036, 0.8655, 0.6957], ["Si", 0.6495, 0.0117, 0.7051], ["O", 0.9592, 0.9686, 0.6921], ["O", 0.1343, 0.7069, 0.2959], ["O", 0.6876, 0.4077, 0.3002], ["O", 0.5645, 0.138, 0.5569], ["O", 0.8413, 0.0377, 0.8425], ["O", 0.0497, 0.5815, 0.7038], ["O", 0.4191, 0.927, 0.6141], ["O", 0.1352, 0.4376, 0.5968], ["O", 0.3326, 0.6577, 0.6414], ["Si", 0.0686, 0.9947, 0.369], ["O", 0.7197, 0.5248, 0.7814], ["O", 0.4974, 0.5777, 0.2399], ["Si", 0.9119, 0.8416, 0.7293], ["Si", 0.7471, 0.8128, 0.3499], ["Si", 0.4547, 0.4702, 0.8708], ["O", 0.0546, 0.9971, 0.8783], ["Si", 0.2915, 0.8248, 0.8206], ["Si", 0.1816, 0.9957, 0.8525], ["Si", 0.2097, 0.2769, 0.3376], ["O", 0.1012, 0.2826, 0.4753], ["O", 0.4227, 0.9829, 0.8061], ["Si", 0.7972, 0.4669, 0.4815], ["O", 0.1883, 0.169, 0.5745], ["Si", 0.2791, 0.1476, 0.5315], ["O", 0.4491, 0.4545, 0.811], ["Si", 0.3016, 0.5243, 0.6082], ["O", 0.7198, 0.0097, 0.7558], ["O", 0.8945, 0.6212, 0.3445], ["O", 0.4823, 0.6216, 0.8878], ["O", 0.9294, 0.7564, 0.5528], ["O", 0.3728, 0.8915, 0.3845], ["Si", 0.2671, 0.7153, 0.2658], ["Si", 0.5887, 0.2956, 0.5591], ["O", 0.7735, 0.7007, 0.7082], ["Si", 0.3356, 0.4772, 0.2557], ["Si", 0.6663, 0.5969, 0.4268], ["Si", 0.7081, 0.5394, 0.7237], ["Si", 0.1743, 0.2221, 0.4398], ["O", 0.2361, 0.0637, 0.7973], ["Si", 0.2166, 0.8236, 0.4038], ["O", 0.8634, 0.9135, 0.6052], ["O", 0.6534, 0.3621, 0.6098], ["Si", 0.9365, 0.29, 0.3343], ["O", 0.0344, 0.8026, 0.7362], ["O", 0.06, 0.2582, 0.3203], ["O", 0.8651, 0.8818, 0.7789], ["O", 0.2137, 0.8286, 0.4624], ["O", 0.917, 0.521, 0.5228], ["Si", 0.9879, 0.2998, 0.6118], ["Zr", 0.5314, 0.977, 0.3374], ["O", 0.4118, 0.8273, 0.29], ["O", 0.6923, 0.7771, 0.5329], ["O", 0.2496, 0.559, 0.2647], ["O", 0.7563, 0.1115, 0.4664], ["O", 0.1205, 0.659, 0.3898], ["O", 0.0145, 0.184, 0.6391], ["H", 0.2977, 0.3152, 0.2013], ["H", 0.5687, 0.6229, 0.2644], ["H", 0.703, 0.2255, 0.2027], ["H", 0.296, 0.8554, 0.2048], ["H", 0.5612, 0.9046, 0.9297], ["H", 0.3134, 0.2609, 0.9006], ["H", 0.9884, 0.0222, 0.8642], ["H", 0.7804, 0.0278, 0.8694]]}, "definitions": "The barrier for holes is the channel's valence edge less the insulator's, and that for electrons is the insulator's conduction edge less the channel's. By our own rule, the glass's valence edge passes over one filled level for every 20 anions, which in oxides usually puts it 0.2 to 0.7 eV under the highest, and with nitrogen can put it further. Its conduction edge passes over up to as many empty levels that are spread over fewer than ten atoms.", "run_times": ["r²SCAN and HSE06 on the channel in our DFT code, 2 runs (3 to 12 atoms): 22 to 28 s each on 16 vCPUs (AMD EPYC, Intel Xeon).", "melt, quench and vibrations of the glass with PET-MAD, 6 runs (114 atoms): 2,374 to 2,482 s each on 4 vCPUs (AMD EPYC).", "r²SCAN relaxation of the glass in our DFT code, 6 runs (114 atoms): 124 to 277 s each on 16 vCPUs (AMD EPYC, Intel Xeon).", "levels of the glass in our DFT code, once with HSE06 and twice with dielectric-dependent PBE0, 6 runs (114 atoms): 188 to 464 s each on 16 vCPUs (AMD EPYC, Intel Xeon).", "melt and quench of the film with PET-MAD, 16 runs (135 atoms): 1,825 to 2,632 s each on 4 vCPUs (AMD EPYC).", "relaxation of the sheet on the film with PET-MAD and D3, 16 runs (171 atoms): 343 to 940 s each on 4 vCPUs (AMD EPYC).", "r²SCAN+rVV10 relaxation of the stack in our DFT code, 16 runs (171 atoms): 66 to 147 s each on 16 vCPUs (AMD EPYC, Intel Xeon)."]}